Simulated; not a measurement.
{"formula": "Y4Ru3Pt", "space_group": "P4/mmm", "property": "plasma frequency and Fermi velocity", "method": {"name": "r²SCAN", "program": "The DFT code and BoltzTraP2 26.3.1", "known_error": "In our tests on 28 metals, its plasma frequencies missed the measured ones by 13% in the median and were mostly too high, most of all in the magnets Fe and FeSn, at 1.7 and 2.6 times the measured."}, "notes": ["BoltzTraP2 interpolated the bands from 825 irreducible k-points. The sums over the Fermi surface are at 300 K, without spin–orbit coupling. The plasma frequency is Drude's, unscreened. All electrons are taken to have one mean free path λ, which isn't calculated. Correlations that make electrons heavier are left out."], "values": {"plasma_frequency_eV": 5.26, "rms_fermi_velocity_1e5_m_per_s": 6.41, "resistivity_times_mean_free_path_1e-16_ohm_m2": 12.4, "lowest_plasma_frequency_eV": 5.19, "highest_plasma_frequency_eV": 5.3, "resistivity_times_mean_free_path_along_best_axis_1e-16_ohm_m2": 12.1, "resistivity_times_mean_free_path_along_worst_axis_1e-16_ohm_m2": 13.3}, "structure": {"cell": {"a": 4.823, "c": 6.827}, "sites": [["Y", "4i", 0, 0.5, 0.2458], ["Ru", "1a", 0, 0, 0], ["Ru", "1b", 0, 0, 0.5], ["Ru", "1c", 0.5, 0.5, 0], ["Pt", "1d", 0.5, 0.5, 0.5]], "relaxed_in": "r²SCAN", "starting_structure": "a calculated one from the Alexandria database"}, "ground_state": {"method": "r²SCAN", "program": "dft", "energy_above_hull_meV_per_atom": 21, "magnetic_order": "none"}, "notes_on_the_results": {"notes": ["The plasma frequency is 5.30 eV in the ab plane and 5.19 along c, with a root mean square of 5.26. On their own k-mesh, these sums have 0.51 states per eV and atom at the Fermi level.", "The resistivity times λ is 12.1 × 10⁻¹⁶ Ω m² in the ab plane and 13.3 along c, with a harmonic mean of 12.4.", "The remaining notes are on the crystal's structure and ground state.", "Another structure of this formula, one built by analogy with a form of Ru₃PtGa₄, in space group Pmmm, lies 6 meV per atom below the crystal."]}, "run_times": {"this_property": ["r²SCAN single point with band energies, 2 runs (8 atoms, 256 k-points): 14 s (bands at 60 k-points) and 16 s (bands at 135 k-points) on 4 vCPUs (AMD EPYC).", "r²SCAN single point with band energies, 5 runs (8 atoms, 256 k-points): from 10 s (bands at 320 k-points) to 19 s (bands at 825 k-points) on 16 vCPUs (AMD EPYC), summing to 68 s.", "BoltzTraP2, band interpolation and Boltzmann transport, 4 runs (8 atoms, 7 bands): from 8 s (60 irreducible k-points) to 13 s (825 irreducible k-points) on 4 vCPUs (AMD EPYC), summing to 39 s.", "Together these used 23 vCPU-minutes."]}}